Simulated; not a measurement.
{"formula": "BP", "space_group": "F-43m", "property": "the gap and the moments in a hybrid functional", "method": {"name": "a hybrid functional, starting from the crystal as relaxed in r²SCAN", "program": "dft", "settings": {"hybrid": "PBE0"}, "run_in": "PBE0", "as_run": ["The DFT code calculated the crystal as relaxed in r²SCAN, with no atom moved, in PBE0, which has 25% exact exchange at every range, with the rest of exchange and correlation from PBE."], "in_general": "Bands and any moments are made self-consistent in the hybrid from the ground state's magnetic order, with atoms held and without spin–orbit coupling. The less a crystal screens, the more exact exchange it needs. In our tests against 125 nonmagnetic solids' measured gaps, HSE06 was mostly nearer where PBE0 gave under 5 eV, which averaged 0.5 too wide. PBE0 was nearer above. Beyond 6.5 eV both fell short. The DFT code gives the levels and the moments, and our own scripts find the band edges among them."}, "notes": ["The DFT code calculated the crystal as relaxed in r²SCAN, with no atom moved, in PBE0, which has 25% exact exchange at every range, with the rest of exchange and correlation from PBE."], "values": {"band_gap_by_PBE0_in_eV": 2.64}, "structure": {"cell": {"a": 4.537}, "sites": [["B", "4a", 0, 0, 0], ["P", "4c", 0.25, 0.25, 0.25]], "relaxed_in": "r²SCAN", "starting_structure": "a measured one from the Crystallography Open Database"}, "notes_on_the_results": {"notes": ["Band gap (PBE0): 2.64 eV, indirect, from Γ to a point near k = (0.83, 0, 0). The least direct gap is 5.01 eV, at Γ. r²SCAN's own gap is 1.41 eV, and its least direct gap is 3.60 eV. Here k is in the reciprocal axes of the conventional cell."]}, "run_times": {"this_calculation": ["PBE0 single point with band energies (2 atoms, 9×9×9 k-mesh, bands at 3 k-points): 11 s on 16 vCPUs (AMD EPYC)."]}}